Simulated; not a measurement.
{"formula": "Bi3CrO7", "space_group": "C222_1", "property": "refractive index and optical absorption", "method": {"name": "r²SCAN+U by independent particles, moved to HSE06's gap, without excitons, local fields, phonons or spin–orbit coupling", "program": "dft", "known_error": "We have no test on magnets, and in our tests on 54 other crystals with direct gaps over 1.2 eV, it missed the refractive index measured below the gap by 3% on average."}, "notes": ["HSE06 can hold up moments and open a false gap in a compound that is really a metal, as many with one d electron or a mixed valence are.", "The onsets share the error of HSE06's gap. In our tests on 44 magnetic insulators of 3d metals, HSE06 missed the measured gap, mostly an edge of absorption, by 0.7 eV on average, and was usually too wide.", "The remaining notes are on the crystal's structure and ground state.", "r²SCAN+U can choose the wrong magnetic order, or give one to a crystal that really has none."], "caution": "Some of these results are doubtful; see the notes after them.", "values": {"refractive_index_at_long_wavelengths": 3.79, "electronic_permittivity": 14.4, "refractive_index_at_589_nm": 1.63, "refractive_index_at_589_nm_by_polarisation": {"along a": 1.71, "along b": 1.67, "along c": 1.58}, "birefringence_at_long_wavelengths": 0.473, "birefringence_at_589_nm": 0.143, "abbe_number": null, "onset_of_direct_absorption_at_1_per_μm_eV": 0.66, "onset_above_band_gap_eV": 0.02, "onset_of_direct_absorption_at_10_per_μm_eV": 0.9, "direct_absorption_at_589_nm_per_μm": 19, "efficiency_of_an_ideal_solar_cell_0.5_μm_thick_by_direct_absorption_percent": 20.3}, "structure": {"cell": {"a": 7.691, "b": 10.467, "c": 7.369}, "sites": [["Bi", "4a", 0.0431, 0, 0], ["Bi", "8c", 0.232, 0.2688, 0.7603], ["Cr", "4a", 0.5035, 0, 0], ["O", "4b", 0, 0.1425, 0.25], ["O", "4b", 0, 0.5567, 0.25], ["O", "4b", 0, 0.8562, 0.25], ["O", "8c", 0.1789, 0.3702, 0.0391], ["O", "8c", 0.1985, 0.3797, 0.4648]], "relaxed_in": "r²SCAN+U (U = 1 eV on Cr)", "starting_structure": "a calculated one from the Alexandria database"}, "ground_state": {"method": "r²SCAN+U", "program": "dft", "energy_above_hull_meV_per_atom": 119, "magnetic_order": "antiferromagnetic"}, "notes_on_the_results": {"notes": ["Every transition is moved up by 0.43 eV, which makes the least direct gap 0.66 eV, as in HSE06. The band gap in HSE06 is 0.63 eV, and without phonons nothing is absorbed between the two.", "The transition across r²SCAN+U's least direct gap is weak: its Kane energy 2|p|²/m is 0.05 eV, as a mean over polarisations (0.13 along a, 0.02 along b and 0.00 along c). No transition at that point up to 3.0 eV higher has a mean Kane energy of 1 eV.", "Some polarisation reaches 1 per μm at 0.66 eV, and at 0.75 eV all of them do, a spread of 0.10 eV. By axis, it is first reached at 0.66 eV along a, 0.68 eV along b and 0.75 eV along c.", "Up to 8 eV, the mean ε₂, smoothed by 0.1 eV, has peaks of 16 at 1.1 eV and 7.7 at 6.0 eV.", "Light of 589 nm lies above the direct gap, so the index there is the real part of a complex one, which we haven't tested and which can change fast with the wavelength. The mean index rises by 0.3319 from 656 to 486 nm, for an Abbe number of 1.9, which doesn't count, since the crystal absorbs at or near those wavelengths.", "Sunlight (AM1.5G) offers 61.2 mA/cm² above the band gap of 0.63 eV, of which a film 500 nm thick on a mirror, with no reflection at its front, absorbs 61.1. With only the radiative loss of a perfect absorber with that gap, a film's efficiency would be 20.3%. That is as uncertain as the absorption near the edge.", "The shift exceeds the gap that it corrects, so the strength of the absorption near the edge is uncertain. Where that absorption is strong, the index is uncertain too, even at long wavelengths. In a magnet one shift for all transitions is crude, and those within an ion's own shell, which colour many such crystals, are missing. Its magnetic order, with its orbitals, has less symmetry than the given structure, and so adds to any difference between polarisations. Domains, or warmth, would average that part out. If p, d or f levels of Bi form a band edge, spin–orbit coupling mixes them, which can brighten a weak or forbidden transition, though not one that parity forbids, and can shrink the spread between polarisations.", "The order of its spins splits polarisations that the given structure makes alike, so the spread of the onsets is unsure, and the birefringence may owe something to that order.", "The remaining notes are on the crystal's structure and ground state.", "In its magnetic order, a distortion shifts atoms by up to 0.06 Å, which is averaged out in the structure that is given.", "The ground state's band edges weren't searched for again with spin–orbit coupling, so its gap with that may be too wide.", "In our tests on oxides of tetravalent or pentavalent Cr, so narrow a gap in r²SCAN with a U was typically a quarter of HSE06's. So it may be several times too narrow, though the only one that we could set against measurement was too wide."]}, "run_times": {"this_property": ["HSE06 single point with band energies, 5 runs (44 atoms, 18 k-points, spin-polarised): from 2.8 min (bands at 8 k-points) to 4.4 min (bands at 14 k-points) on 32 vCPUs (AMD EPYC), summing to 18 min.", "PBEsol+U single point, 6 runs (44 atoms, 4 k-points, spin-polarised): 16 to 26 s each on 4 vCPUs (AMD EPYC), summing to 2.0 min.", "PBEsol+U search for the lowest filling of the orbitals (44 atoms, 4 k-points, spin-polarised, light settings): 39 s on 4 vCPUs (AMD EPYC).", "r²SCAN+U single point with independent-particle optics (44 atoms, 192 k-points, 350 bands, k·p interpolation between the k-points, spin-polarised): 10 min on 16 vCPUs (AMD EPYC).", "r²SCAN+U single point with independent-particle optics (44 atoms, 192 k-points, 1 k-point for the optics, 70 empty bands, spin-polarised): 13 min on 16 vCPUs (AMD EPYC).", "Together these used 16 vCPU-hours."]}}